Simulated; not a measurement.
{"material": "amorphous SiO₂/largely crystalline HfO₂ with an oxide layer of 75% Ga and 25% Te", "family": "dipole layers between amorphous silica and largely crystalline hafnia", "design": {"dopant": "Te", "codopant": "Ga", "share": 75}, "added_cations_1e14_per_cm2": {"Ga": 5.44, "Te": 1.81}, "method": "Learned potentials made this structure. NEP89 quenched the two films, and PET-MAD relaxed them, and then, with every mass set to 25 u, melted the middle of the stack at 5000 K, held it at 3200 K for 4.5 ps, cooled it to 1400 K in 9 ps and then to 100 K, and relaxed it. r²SCAN at 500 eV (PAW, Γ point, dipole correction) then relaxed it for up to 12 steps, towards 0.12 eV/Å. Atoms tagged 0 stayed where the potentials put them, and those tagged 2 moved as one body. The undoped stacks' and crystalline oxides' values were calculated beforehand in the DFT code, with the same PAW files. A threshold shift is the vacuum step of a blank, which is the same stack with a layer of HfO₂, less this stack's.", "check_against_measurements": "This method missed its check: for six elements, differences between mean shifts were 0.32 V off, where 0.25 was allowed and predicting no change gives 0.44. That supports a large change's direction, and not its size. The other quantities are unchecked. No measured shift was compared for Ga. No measured shift was compared for Te.", "limits": "There is no silicon channel, gate metal or fixed charge, and the layer was put at the interface by hand. The potentials have no explicit long-range electrostatics. PET-MAD's energies favour large dipoles more than r²SCAN's do, so it probably exaggerates differences between layers. The slab's free faces can set its gap. The melt's height is fixed by an assumed volume for each oxide, which the added thickness mostly repeats.", "note": "This is one small glass. Its step scatters from glass to glass by 0.6 to 1.2 V, depending on the layer, so only the mean of many is a prediction. A state's shares are as the DFT code divides it among the atoms, and another division would give other shares.", "zero_of_the_shifts": "The blank only adds HfO₂ to HfO₂, which should shift nothing, yet its vacuum step lies 0.26 ± 0.05 V from that of the stack with no layer, for an unknown cause. So the zero of these shifts is unsure by about that much, and those from the blank were mostly more negative than the measured ones. This layer's mean shift is negative from the blank and positive from the stack with no layer, so the calculation doesn't show which way it moves a threshold.", "threshold_shift_of_all_cells_V": {"mean": -0.071, "standard_error": 0.067, "cells": 128, "mean_from_the_stack_with_no_layer": 0.193}, "r2SCAN": {"vacuum_step_hafnia_less_silica_eV": -1.327, "slab_gap_eV": 3.203, "highest_filled_state_shares": {"O": 0.96, "Si": 0.0, "Hf": 0.04, "Te": 0.0, "Ga": 0.0}, "lowest_empty_state_shares": {"O": 0.45, "Si": 0.02, "Hf": 0.02, "Te": 0.49, "Ga": 0.02}, "threshold_shift_V": -0.333, "largest_force_left_eV_per_angstrom": 0.091, "dopants": {"Ga": {"effective_coordination_number": 3.82, "oxygen_bond_angstrom": 1.854, "share_of_its_oxygens_on_Si": 0.35, "share_of_its_oxygens_on_Hf": 0.5}, "Te": {"effective_coordination_number": 2.94, "oxygen_bond_angstrom": 1.9, "share_of_its_oxygens_on_Si": 0.33, "share_of_its_oxygens_on_Hf": 0.33}}, "Si_O_Si_bridges": 42, "oxygens_on_one_Si": 12, "O_O_bonds": 0}, "structure_from_the_learned_potentials": {"cell_angstrom": [10.5, 10.5, 29.0], "elements": "O O O O O O Si O O O O Si O Si O O O O O O Si Si O O O Si O O Si Si O O Si O O O Si Si O O O Si O Si O Si O O O O O Si Si Si O O Si Si O Si O Si O Si O O O Si O O O Si O Hf Hf O O Hf O Hf Hf O O Hf O O Hf O O O O O Hf Hf Hf O O O O O O Hf O Hf O O O Hf O Hf O Hf Hf Hf O O Hf O O O O O O Hf O O O O O O O O Hf O O O Hf Hf O O Hf Hf O O O Te Ga Ga O O O O Ga O O Ga O O Ga Ga O O O Te O", "tags": "011100101001001010101011100101000010110010110100011001110010010011011101122211221122222221111111222122221222111221111121211112221121122121222111111111111111111111111", "positions_angstrom": [[5.513, 0.102, 5.582], [9.989, 0.85, 10.17], [1.833, 5.068, 12.781], [6.288, 6.816, 10.303], [1.048, 9.253, 6.345], [4.401, 6.578, 8.47], [4.336, 3.517, 9.723], [0.268, 1.223, 5.54], [7.514, 2.643, 10.853], [9.171, 1.807, 7.527], [7.974, 6.078, 5.412], [8.609, 1.095, 14.279], [6.774, 4.021, 6.391], [9.333, 6.546, 8.154], [8.898, 0.795, 12.676], [2.059, 8.61, 8.659], [9.494, 9.075, 11.227], [5.366, 3.629, 8.472], [9.308, 6.803, 9.772], [2.837, 3.448, 9.032], [5.264, 7.604, 9.392], [8.251, 4.642, 6.191], [4.232, 4.547, 10.987], [8.118, 7.094, 12.291], [1.01, 5.054, 10.282], [6.03, 10.327, 8.596], [4.247, 4.987, 6.428], [6.543, 0.251, 10.059], [10.263, 1.562, 8.679], [2.69, 8.409, 10.125], [8.074, 7.434, 7.599], [4.642, 2.486, 6.173], [9.298, 1.867, 5.906], [9.106, 3.44, 5.469], [0.757, 0.06, 12.698], [2.879, 0.58, 6.081], [6.278, 1.619, 10.878], [1.353, 6.032, 11.504], [4.71, 0.629, 8.055], [7.489, 8.835, 5.485], [7.836, 2.612, 14.151], [4.408, 0.924, 6.465], [2.436, 7.015, 10.9], [2.283, 9.954, 12.534], [7.22, 0.104, 7.542], [4.519, 8.224, 13.748], [5.75, 8.758, 8.358], [9.016, 5.047, 7.58], [2.831, 7.26, 6.524], [4.822, 2.137, 10.41], [2.088, 9.612, 10.972], [1.318, 0.357, 6.461], [1.547, 7.996, 7.251], [1.462, 3.58, 9.869], [5.047, 8.463, 15.269], [0.108, 6.87, 12.043], [7.268, 7.373, 6.166], [4.265, 6.544, 6.848], [6.007, 1.331, 12.455], [5.257, 3.793, 6.86], [1.049, 0.831, 7.998], [4.928, 0.374, 13.144], [5.643, 7.14, 6.206], [7.098, 10.354, 5.93], [6.538, 4.638, 12.601], [4.274, 8.536, 10.279], [0.276, 7.023, 7.534], [9.949, 0.066, 11.625], [5.018, 0.635, 14.738], [0.218, 3.056, 9.052], [8.124, 0.929, 5.268], [9.292, 7.465, 11.273], [5.674, 2.073, 19.705], [0.46, 1.944, 23.301], [0.461, 7.199, 23.299], [5.713, 3.097, 23.722], [9.226, 2.069, 19.832], [5.75, 3.541, 18.347], [9.214, 8.348, 23.724], [9.211, 9.784, 22.195], [0.449, 1.017, 19.622], [9.238, 10.017, 19.961], [2.205, 8.346, 23.725], [7.46, 7.2, 23.304], [7.46, 0.695, 21.715], [3.96, 0.694, 21.712], [2.211, 4.533, 22.202], [5.711, 8.348, 23.732], [9.211, 5.906, 23.673], [5.727, 4.769, 20.1], [2.258, 1.722, 15.824], [0.215, 10.466, 17.764], [6.172, 9.927, 16.195], [4.187, 2.146, 15.811], [7.355, 0.826, 19.485], [9.262, 4.837, 20.072], [7.464, 3.421, 21.908], [3.96, 5.946, 21.717], [0.464, 5.937, 21.72], [5.34, 9.339, 12.85], [0.462, 3.412, 21.91], [3.96, 7.197, 23.304], [5.708, 0.657, 23.669], [2.209, 9.782, 22.194], [1.631, 2.714, 11.298], [0.46, 8.661, 21.901], [2.213, 5.904, 23.674], [5.712, 4.537, 22.198], [2.457, 7.285, 19.688], [4.051, 0.734, 19.38], [7.423, 4.909, 18.167], [5.71, 9.785, 22.2], [9.214, 4.535, 22.201], [7.396, 6.207, 19.662], [7.554, 9.866, 17.838], [5.772, 3.528, 16.223], [2.213, 3.672, 18.506], [5.778, 7.264, 19.309], [2.208, 3.094, 23.73], [5.713, 10.138, 20.057], [3.961, 3.42, 21.913], [7.559, 2.394, 18.041], [2.158, 4.818, 20.124], [4.15, 6.211, 19.661], [4.911, 6.753, 13.127], [9.209, 0.654, 23.668], [3.961, 8.668, 21.915], [0.46, 0.688, 21.716], [9.101, 7.331, 19.524], [3.834, 2.536, 17.879], [7.459, 5.947, 21.72], [7.617, 5.627, 14.827], [9.333, 8.897, 18.232], [9.211, 3.096, 23.727], [5.709, 5.906, 23.672], [2.02, 10.069, 20.083], [7.461, 1.951, 23.297], [0.529, 6.321, 19.583], [7.46, 8.668, 21.913], [2.209, 0.652, 23.666], [3.96, 1.947, 23.298], [9.176, 3.618, 18.452], [0.448, 2.514, 17.907], [0.54, 5.01, 18.107], [9.107, 4.225, 16.303], [9.259, 6.084, 15.619], [7.976, 3.429, 12.412], [4.7, 4.263, 12.733], [2.906, 8.699, 13.439], [5.366, 0.878, 17.156], [3.985, 3.323, 14.054], [3.925, 4.949, 18.152], [7.374, 3.869, 15.496], [9.807, 3.867, 12.578], [3.572, 9.777, 18.04], [6.446, 6.485, 12.076], [3.376, 0.647, 12.714], [8.655, 7.412, 16.78], [2.199, 8.836, 18.686], [0.639, 1.266, 16.462], [2.23, 2.057, 19.733], [9.958, 1.374, 15.1], [7.662, 0.019, 14.998], [1.065, 3.305, 13.008], [0.663, 7.928, 18.161]]}, "structure_after_r2SCAN": {"cell_angstrom": [10.5, 10.5, 29.0], "elements": "O O O O O O Si O O O O Si O Si O O O O O O Si Si O O O Si O O Si Si O O Si O O O Si Si O O O Si O Si O Si O O O O O Si Si Si O O Si Si O Si O Si O Si O O O Si O O O Si O Hf Hf O O Hf O Hf Hf O O Hf O O Hf O O O O O Hf Hf Hf O O O O O O Hf O Hf O O O Hf O Hf O Hf Hf Hf O O Hf O O O O O O Hf O O O O O O O O Hf O O O Hf Hf O O Hf Hf O O O Te Ga Ga O O O O Ga O O Ga O O Ga Ga O O O Te O", "tags": "011100101001001010101011100101000010110010110100011001110010010011011101122211221122222221111111222122221222111221111121211112221121122121222111111111111111111111111", "positions_angstrom": [[5.513, 0.102, 5.582], [9.929, 0.915, 10.155], [1.711, 5.211, 12.713], [6.246, 6.955, 10.395], [1.048, 9.253, 6.345], [4.401, 6.578, 8.47], [4.32, 3.567, 9.708], [0.268, 1.223, 5.54], [7.364, 2.692, 10.764], [9.171, 1.807, 7.527], [7.974, 6.078, 5.412], [8.266, 1.236, 14.122], [6.774, 4.021, 6.391], [9.333, 6.546, 8.154], [8.671, 0.845, 12.557], [2.059, 8.61, 8.659], [9.306, 9.162, 11.109], [5.366, 3.629, 8.472], [9.252, 6.801, 9.759], [2.837, 3.448, 9.032], [5.221, 7.646, 9.406], [8.251, 4.642, 6.191], [4.226, 4.701, 10.853], [8.169, 7.152, 12.314], [0.992, 5.138, 10.174], [6.03, 10.327, 8.596], [4.247, 4.987, 6.428], [6.486, 0.273, 10.061], [10.263, 1.562, 8.679], [2.665, 8.433, 10.121], [8.074, 7.434, 7.599], [4.642, 2.486, 6.173], [9.298, 1.867, 5.906], [9.106, 3.44, 5.469], [0.57, 0.066, 12.664], [2.879, 0.58, 6.081], [6.162, 1.638, 10.866], [1.32, 6.128, 11.395], [4.71, 0.629, 8.055], [7.489, 8.835, 5.485], [7.624, 2.8, 13.939], [4.408, 0.924, 6.465], [2.519, 7.011, 10.866], [2.086, 9.953, 12.489], [7.22, 0.104, 7.542], [4.286, 8.227, 13.754], [5.75, 8.758, 8.358], [9.016, 5.047, 7.58], [2.831, 7.26, 6.524], [4.714, 2.178, 10.424], [1.896, 9.54, 10.952], [1.318, 0.357, 6.461], [1.547, 7.996, 7.251], [1.446, 3.634, 9.825], [4.777, 8.505, 15.258], [0.148, 7.084, 11.898], [7.268, 7.373, 6.166], [4.265, 6.544, 6.848], [5.886, 1.266, 12.419], [5.257, 3.793, 6.86], [1.049, 0.831, 7.998], [4.749, 0.346, 13.051], [5.643, 7.14, 6.206], [7.098, 10.354, 5.93], [6.47, 4.774, 12.561], [4.236, 8.646, 10.239], [0.276, 7.023, 7.534], [9.778, 0.127, 11.587], [4.684, 0.711, 14.632], [0.225, 3.069, 9.005], [8.124, 0.929, 5.268], [9.259, 7.557, 11.201], [5.539, 2.736, 19.215], [0.344, 2.593, 22.716], [0.345, 7.848, 22.715], [5.598, 3.746, 23.138], [9.101, 2.694, 19.237], [5.601, 4.138, 17.802], [9.099, 8.997, 23.139], [9.096, 10.433, 21.611], [0.329, 1.637, 19.086], [9.156, 10.649, 19.43], [2.09, 8.995, 23.141], [7.344, 7.849, 22.72], [7.344, 1.344, 21.13], [3.844, 1.343, 21.128], [2.095, 5.182, 21.618], [5.595, 8.997, 23.147], [9.095, 6.555, 23.088], [5.62, 5.438, 19.522], [2.099, 2.051, 15.321], [0.209, 10.956, 17.346], [5.757, 10.17, 16.176], [4.031, 2.478, 15.419], [7.207, 1.454, 18.898], [9.129, 5.456, 19.475], [7.348, 4.07, 21.323], [3.845, 6.595, 21.133], [0.348, 6.586, 21.135], [5.15, 9.292, 12.839], [0.346, 4.06, 21.326], [3.844, 7.846, 22.719], [5.592, 1.306, 23.085], [2.094, 10.43, 21.61], [1.558, 2.829, 11.288], [0.345, 9.31, 21.316], [2.098, 6.553, 23.089], [5.596, 5.186, 21.614], [2.36, 7.907, 19.087], [3.955, 1.333, 18.823], [7.287, 5.48, 17.588], [5.594, 10.434, 21.615], [9.099, 5.184, 21.617], [7.284, 6.817, 19.057], [7.406, 10.35, 17.486], [5.545, 3.972, 15.708], [2.068, 4.27, 17.962], [5.668, 7.876, 18.6], [2.093, 3.742, 23.146], [5.575, 10.751, 19.499], [3.845, 4.068, 21.329], [7.429, 2.991, 17.448], [2.033, 5.464, 19.541], [4.041, 6.834, 19.056], [4.724, 6.743, 13.08], [9.094, 1.303, 23.083], [3.846, 9.317, 21.33], [0.344, 1.336, 21.131], [9.001, 7.948, 19.032], [3.648, 3.06, 17.359], [7.344, 6.596, 21.135], [7.173, 6.195, 14.615], [9.23, 9.471, 17.74], [9.095, 3.745, 23.143], [5.593, 6.555, 23.088], [2.002, 10.699, 19.452], [7.345, 2.6, 22.712], [0.423, 6.912, 19.002], [7.344, 9.317, 21.328], [2.094, 1.301, 23.082], [3.844, 2.596, 22.714], [9.054, 4.215, 17.864], [0.328, 3.07, 17.326], [0.402, 5.57, 17.539], [8.959, 4.779, 15.685], [8.921, 6.677, 15.053], [7.896, 3.568, 12.222], [4.538, 4.705, 12.635], [2.689, 8.706, 13.422], [5.328, 1.414, 16.958], [3.713, 3.57, 13.723], [3.806, 5.499, 17.603], [7.174, 4.309, 15.042], [9.705, 4.03, 12.377], [3.583, 10.264, 17.418], [6.452, 6.628, 12.164], [3.222, 0.61, 12.552], [8.484, 7.95, 16.346], [2.089, 9.438, 18.052], [0.502, 1.708, 16.016], [2.066, 2.721, 19.231], [9.645, 1.511, 14.884], [7.258, 0.21, 14.828], [0.936, 3.47, 12.945], [0.55, 8.472, 17.584]]}, "run_times": ["melt and quench of 2 cells with the learned potential PET-MAD, 64 runs (165 atoms): 2,039 to 6,008 s each on 4 vCPUs (AMD EPYC, Intel Xeon).", "r²SCAN relaxation, 128 runs (165 atoms): 120 to 684 s each on 16 vCPUs (AMD EPYC, Intel Xeon).", "HSE06 single point, 4 runs (165 atoms): 611 to 783 s each on 16 vCPUs (AMD EPYC)."]}